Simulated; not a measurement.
{"formula": "VMoTe4", "space_group": "P-6m2", "property": "relaxed structure and formation energy", "method": {"name": "r²SCAN+rVV10", "program": "dft", "known_error": "On layered crystals in our tests, it missed measured formation enthalpies by 0.08 eV per atom and volumes by 1.9% on average. Its competing phases and elements may have used any of our builds. Put on one zero, their energies agreed within 0.13 meV per atom in nine of ten, but about one magnetic run in fifty ended in another state."}, "notes": ["A learned potential took the relaxation's first steps, and DFT finished it. No distortion of lower symmetry was looked for, except any that an order of spins or orbitals brings, so the crystal may be unstable against one.", "The values with spin–orbit coupling rest on a further run, with no atom moved and the spins started along c. All the others leave it out.", "The hull is built from a list of measured and predicted phases of these elements, in the same method. Most of those were relaxed by a learned potential and then loosely by DFT, which in a few left the potential's cell as it was.", "In our tests the cohesive energies of 22 transition metals missed by 0.4 eV per atom on average, and a compound carries its elements' errors in proportion.", "A label such as Te1 counts that element's sites, in the structure's order.", "Through its 6 Te, V shares edges with 6 V. Through its 6 Te, Mo shares edges with 6 Mo.", "The formation energy is relative to bcc V, bcc Mo and trigonal Te.", "Our list of phases has no other structure of this formula, so none was compared.", "r²SCAN+rVV10 can choose the wrong magnetic order, or give one to a crystal that really has none."], "caution": "Some of these results are doubtful; see the notes after them.", "structure": {"cell": {"a": 3.571, "c": 14.067}, "sites": [["V", "1a", 0, 0, 0], ["Mo", "1d", "1/3", "2/3", 0.5], ["Te", "2g", 0, 0, 0.3732], ["Te", "2h", "1/3", "2/3", 0.1239]], "relaxed_in": "r²SCAN+rVV10", "before_relaxation": {"source": "a calculated one from the Open Quantum Materials Database", "space_group": "P-6m2", "cell": {"a": 3.572, "c": 14.369}, "sites": [["V", "1a", 0, 0, 0], ["Mo", "1d", "1/3", "2/3", 0.5], ["Te", "2g", 0, 0, 0.3743], ["Te", "2h", "1/3", "2/3", 0.1221]]}}, "values": {"formation_energy_eV_per_atom": -0.357, "energy_above_hull_meV_per_atom": 70, "cohesive_energy_eV_per_atom": 3.85, "band_gap_eV": 0.11, "gap_is_direct": false, "least_direct_gap_eV": 0.26, "density_g_per_cm3": 7.02, "volume_Å3_per_atom": 25.9, "magnetic_order": "ferromagnetic", "kind_of_order_is_decided_in_this_method": false, "net_moment_μB_per_formula_unit": 1.0, "formation_energy_with_spin_orbit_eV_per_atom": -0.35, "band_gap_with_spin_orbit_eV": 0.08, "dimensions_of_bonding": 2, "is_polar": false, "nearest_neighbours_Å": {"V–Te": 2.7, "Mo–Te": 2.73}, "neighbours": {"V": "6 Te at 2.70 Å [VTe₆ trigonal prism]", "Mo": "6 Te at 2.73 Å [MoTe₆ trigonal prism]", "Te1": "3 Mo at 2.73 Å", "Te2": "3 V at 2.70 Å"}, "shortest_distances_of_other_pairs_Å": {"V–V": 3.57, "Mo–Mo": 3.57}, "lowest_mixture_of_other_formulas": [{"formula": "MoTe2", "space_group": "P6_3/mmc", "share_of_atoms": 0.5, "formation_energy_eV_per_atom": -0.306, "structure_is_from": "the Materials Project"}, {"formula": "VTe2", "space_group": "Pa-3", "share_of_atoms": 0.5, "formation_energy_eV_per_atom": -0.547, "structure_is_by_analogy": true}], "energy_above_that_mixture_meV_per_atom": 70}, "notes_on_the_results": {"notes": ["Another state ties with parallel spins, which are shown by convention.", "The strongest bonds, judged by their lengths, form layers, and the shortest contact between those is Te–Te at 4.07 Å.", "The relaxed crystal is itself among the listed phases, one from OQMD.", "The magnetic order is undecided, since the lowest states are too close to rank with confidence.", "The band gap is indirect, from A to K. Both edges of the gap belong to the majority spin. The least direct gap within one spin lies at K.", "Spin–orbit coupling changes the gap by at most a third, and on average narrows the direct gaps by under a third of the least one, so the bands are taken not to be inverted by it.", "Calculated moments can open a gap as narrow as this crystal's in one that is really a metal, as r²SCAN's do in TaSe₂, though a real gap may also be wider."]}, "run_times": {"relaxation_and_ground_state": ["The learned potential PET-OMat, first guess at the structure, which DFT may not use (6 atoms): 14 s on 4 vCPUs (AMD EPYC).", "r²SCAN+rVV10 single point, 8 runs: from 7 s (6 atoms, 128 k-points, light settings) to 29 s (12 atoms, 64 k-points, spin-polarised, light settings) on 4 vCPUs, summing to 2.2 min.", "r²SCAN+rVV10 single point, 3 runs (24 atoms, spin-polarised, light settings): from 20 s (64 k-points) to 24 s (32 k-points) on 16 vCPUs (AMD EPYC), summing to 68 s.", "r²SCAN+rVV10 relaxation (6 atoms, 128 k-points, spin-polarised, 7 steps): 29 s on 4 vCPUs (AMD EPYC).", "r²SCAN+rVV10 relaxation, 3 runs (spin-polarised): from 12 s (6 atoms, 484 k-points, 4 steps) to 22 s (12 atoms, 242 k-points, 2 steps) on 16 vCPUs (AMD EPYC), summing to 49 s.", "r²SCAN+rVV10 single point with band energies (6 atoms, 484 k-points, bands at 92 k-points, spin-polarised): 11 s on 16 vCPUs (AMD EPYC).", "r²SCAN+rVV10 single point with band energies, 2 runs (6 atoms, spin-polarised): 13 s (98 k-points, bands at 12 k-points) and 22 s (484 k-points, bands at 6 k-points) on 4 vCPUs (AMD EPYC).", "r²SCAN+rVV10+SOC single point with band energies (6 atoms, 98 k-points, bands at 12 k-points): 37 s on 4 vCPUs (Intel Xeon).", "r²SCAN+rVV10+SOC single point with band energies (6 atoms, 98 k-points, with a search for the band edges over many further k-points): 10 s on 16 vCPUs (AMD EPYC).", "Together these used 53 vCPU-minutes."]}}